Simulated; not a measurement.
{"material": "amorphous B₀.₆Tm₀.₄O₁.₅ on 4H-SiC", "family": "amorphous insulators on GaN and silicon carbide", "design": {"channel": "4H-SiC", "host": "B", "guest": "Tm", "share": 0.4, "nitrogen": 0}, "what": "one cell of amorphous B₀.₆Tm₀.₄O₁.₅", "formula": "Tm19B29O72", "method": "Quenched from the melt with the learned potential PET-MAD, which also gave the vibrations, and relaxed with its cell in r²SCAN (our DFT code). The gap with vibrations is from one snapshot, so its difference from the gap at rest is noisy. A gap is at Γ. It passes over one filled level for every 20 anions, and up to as many empty ones that are spread over fewer than ten atoms. The optical permittivity is from r²SCAN in VASP.", "check_against_measurements": {"summary": "Barriers for holes were compared with 18 photoemission values from three groups, mostly of simple oxides on GaN. A change of insulator within one group's values was 0.63 eV off, against 1.03 eV for predicting no change, but among the metal oxides alone it was hardly better than predicting no change. Barriers for electrons failed the same check (1.6 eV off, no better than no change), and oxynitrides, the interface's own dipole and the other properties are unchecked.", "properties": {"barrier for holes": {"bar": "missed, with an error in a change of 0.63 eV, where 0.5 was allowed and predicting no change gives 1.03", "least_change_taken_as_resolved": "0.65 eV"}}, "failed": {"barrier for electrons": "an error in a change of 1.63 eV, against a bar of 0.50 and 1.60 for predicting no change"}}, "known_limit": "Against 12 measured cases on GaN and SiC, ten of this method's conduction edges were within about 0.8 eV, as often high as low. MgO's was about 3 eV too low, and that of an oxide of Al and Ti 1.5 eV too high. So a change in the barrier for electrons between insulators was no better than predicting none. Where our DFT code holds a lanthanide's 4f shell in the core, it uses pslibrary's PAW files with an added f projector. That projector was set by agreement with VASP, so a repeat in VASP isn't wholly independent.", "caveats": ["The learned potential treated Tm as Lu. DFT has Tm with its 4f shell in the core, so the edges leave out any 4f levels.", "By our own rule, a cell is partly crystallised if its cations' strongest Bragg peak is over half a perfect crystal's. Glassy ones have 0.15 to 0.4 of it, and some lie between.", "The hybrid's gaps of these glasses can miss those of real films by about 2 eV either way. Silica's is 9.9 eV against a measured 8.9 (Afanas'ev and Stesmans, 2000), and MgO's barriers on GaN are 2.3 eV for holes and 0.1 for electrons, against a measured 1.2 and 2.8 (Supardan and colleagues, 2019)."], "quench_ps": 14.4, "partly_crystallised": false, "density_g_cm3": 5.105, "optical_permittivity_zz": 2.781, "gap_ev": {"r2scan": 5.102, "hse06": 6.202, "dielectric_dependent_pbe0": 8.019, "dielectric_dependent_pbe0_with_vibrations": 7.702}, "cations": {"B": {"anions_around": 3.034, "median_bond_angstrom": 1.371}, "Tm": {"anions_around": 6.789, "median_bond_angstrom": 2.263}}, "largest_force_left_ev_angstrom": 0.033, "structure_from_learned_potential": {"lattice_angstrom": [[11.484, 0.0, 0.0], [0.0, 11.484, 0.0], [0.0, 0.0, 11.484]], "sites_fractional": [["O", 0.7434, 0.0853, 0.4059], ["O", 0.3283, 0.4282, 0.3343], ["O", 0.8673, 0.9402, 0.3336], ["O", 0.6163, 0.8564, 0.7252], ["O", 0.0671, 0.0857, 0.6151], ["O", 0.2244, 0.0575, 0.0547], ["O", 0.1327, 0.6982, 0.5864], ["Tm", 0.9098, 0.0104, 0.5183], ["Tm", 0.5639, 0.1639, 0.8869], ["O", 0.1715, 0.8023, 0.4158], ["O", 0.1311, 0.4616, 0.278], ["O", 0.2758, 0.1233, 0.3985], ["O", 0.4069, 0.2138, 0.5217], ["O", 0.9298, 0.2128, 0.5418], ["B", 0.0425, 0.195, 0.5691], ["O", 0.144, 0.4493, 0.656], ["B", 0.3135, 0.1379, 0.5099], ["B", 0.1769, 0.0374, 0.655], ["Tm", 0.9843, 0.6195, 0.1505], ["Tm", 0.8559, 0.3988, 0.5581], ["O", 0.5272, 0.2555, 0.1762], ["Tm", 0.1963, 0.0358, 0.2493], ["Tm", 0.6711, 0.7809, 0.0586], ["B", 0.0343, 0.48, 0.3513], ["Tm", 0.8953, 0.4525, 0.8967], ["Tm", 0.966, 0.7191, 0.6874], ["B", 0.2471, 0.6697, 0.0379], ["O", 0.6356, 0.7163, 0.8766], ["O", 0.9416, 0.5354, 0.3168], ["B", 0.2517, 0.1715, 0.0654], ["B", 0.0998, 0.7859, 0.5129], ["B", 0.0248, 0.7189, 0.9071], ["O", 0.1743, 0.9547, 0.7328], ["O", 0.3571, 0.4207, 0.9603], ["Tm", 0.1843, 0.4278, 0.0302], ["Tm", 0.4804, 0.3267, 0.6592], ["B", 0.7111, 0.4978, 0.1279], ["O", 0.0095, 0.7944, 0.0012], ["O", 0.0984, 0.7444, 0.8185], ["O", 0.2601, 0.2177, 0.176], ["Tm", 0.318, 0.6645, 0.5317], ["O", 0.7662, 0.3557, 0.396], ["B", 0.6652, 0.3391, 0.4579], ["O", 0.0993, 0.4318, 0.8635], ["O", 0.1313, 0.274, 0.5538], ["B", 0.4378, 0.6196, 0.1357], ["O", 0.3188, 0.6092, 0.1175], ["O", 0.7467, 0.0511, 0.2052], ["O", 0.9174, 0.2673, 0.9761], ["Tm", 0.708, 0.2362, 0.2546], ["B", 0.3462, 0.3123, 0.9173], ["O", 0.2383, 0.6158, 0.3615], ["B", 0.7496, 0.5778, 0.697], ["B", 0.4065, 0.5433, 0.6946], ["O", 0.0434, 0.4447, 0.4722], ["O", 0.4813, 0.077, 0.2526], ["O", 0.477, 0.6188, 0.2488], ["O", 0.2507, 0.2472, 0.968], ["Tm", 0.3692, 0.9295, 0.0367], ["O", 0.7038, 0.1882, 0.0346], ["O", 0.7424, 0.5033, 0.7875], ["B", 0.8997, 0.8226, 0.0447], ["B", 0.9749, 0.9874, 0.2897], ["O", 0.6633, 0.6614, 0.6766], ["O", 0.4888, 0.9597, 0.4846], ["O", 0.5164, 0.6305, 0.049], ["O", 0.2756, 0.0843, 0.6085], ["B", 0.5527, 0.9214, 0.8248], ["B", 0.9331, 0.3141, 0.0864], ["O", 0.4378, 0.7705, 0.4348], ["O", 0.9013, 0.2475, 0.1794], ["O", 0.98, 0.4291, 0.0821], ["O", 0.6376, 0.748, 0.2544], ["O", 0.6325, 0.3467, 0.9305], ["Tm", 0.4859, 0.8844, 0.2849], ["O", 0.6607, 0.3753, 0.5711], ["O", 0.5842, 0.2659, 0.4081], ["B", 0.7365, 0.9007, 0.6873], ["O", 0.6254, 0.991, 0.8795], ["Tm", 0.8684, 0.0878, 0.0619], ["O", 0.4392, 0.9011, 0.8444], ["O", 0.143, 0.6098, 0.0251], ["Tm", 0.5934, 0.0985, 0.5341], ["O", 0.3152, 0.9014, 0.2175], ["O", 0.3883, 0.4955, 0.5856], ["O", 0.9996, 0.8433, 0.5394], ["Tm", 0.3984, 0.2579, 0.3239], ["O", 0.8531, 0.748, 0.1253], ["B", 0.598, 0.6394, 0.2487], ["O", 0.669, 0.5419, 0.229], ["O", 0.8305, 0.9099, 0.0055], ["B", 0.1689, 0.7147, 0.33], ["O", 0.1037, 0.7221, 0.238], ["B", 0.6848, 0.304, 0.0256], ["O", 0.0014, 0.0034, 0.177], ["O", 0.282, 0.7653, 0.9785], ["O", 0.9406, 0.6356, 0.8815], ["O", 0.046, 0.0246, 0.3755], ["O", 0.4616, 0.1083, 0.0417], ["O", 0.7167, 0.3753, 0.121], ["O", 0.3581, 0.84, 0.6071], ["B", 0.2403, 0.4988, 0.321], ["B", 0.4293, 0.86, 0.5152], ["B", 0.4931, 0.1416, 0.1518], ["B", 0.7788, 0.0208, 0.3127], ["O", 0.4861, 0.4865, 0.7614], ["B", 0.1123, 0.3912, 0.5569], ["O", 0.8265, 0.8367, 0.7208], ["O", 0.3518, 0.6434, 0.7246], ["Tm", 0.2775, 0.8092, 0.7813], ["O", 0.7462, 0.5536, 0.0313], ["O", 0.4085, 0.2632, 0.8301], ["O", 0.5798, 0.1753, 0.6987], ["Tm", 0.5825, 0.5291, 0.9077], ["B", 0.0717, 0.4203, 0.7504], ["O", 0.7385, 0.9909, 0.6132], ["O", 0.959, 0.3881, 0.7236], ["B", 0.6403, 0.7384, 0.7634], ["O", 0.5291, 0.8785, 0.1035], ["O", 0.845, 0.5795, 0.6236]]}, "structure_after_r2scan": {"lattice_angstrom": [[11.264, 0.035, 0.188], [0.035, 11.516, 0.06], [0.188, 0.06, 11.726]], "sites_fractional": [["O", 0.7476, 0.0927, 0.4081], ["O", 0.3234, 0.4203, 0.3453], ["O", 0.8627, 0.9415, 0.3297], ["O", 0.6097, 0.8525, 0.7247], ["O", 0.057, 0.0786, 0.6133], ["O", 0.2326, 0.0703, 0.06], ["O", 0.1303, 0.6978, 0.5818], ["Tm", 0.9046, 0.007, 0.5159], ["Tm", 0.5726, 0.164, 0.8832], ["O", 0.1616, 0.7986, 0.4081], ["O", 0.1236, 0.4592, 0.2927], ["O", 0.2773, 0.1148, 0.4047], ["O", 0.4049, 0.2045, 0.5264], ["O", 0.9194, 0.214, 0.5564], ["B", 0.0341, 0.1914, 0.5759], ["O", 0.1529, 0.4419, 0.6548], ["B", 0.3109, 0.1283, 0.5136], ["B", 0.1649, 0.0239, 0.6489], ["Tm", 0.9721, 0.6109, 0.173], ["Tm", 0.8509, 0.3998, 0.5779], ["O", 0.5437, 0.2528, 0.1835], ["Tm", 0.2014, 0.037, 0.253], ["Tm", 0.6737, 0.771, 0.0502], ["B", 0.0267, 0.4778, 0.3682], ["Tm", 0.8961, 0.4564, 0.9001], ["Tm", 0.9744, 0.728, 0.7027], ["B", 0.2309, 0.6895, 0.0316], ["O", 0.6268, 0.7128, 0.8742], ["O", 0.9314, 0.5346, 0.3374], ["B", 0.2602, 0.182, 0.0802], ["B", 0.0925, 0.7823, 0.5084], ["B", 0.0452, 0.7035, 0.914], ["O", 0.1554, 0.9342, 0.7183], ["O", 0.3737, 0.4325, 0.9555], ["Tm", 0.1886, 0.4523, 0.0179], ["Tm", 0.4737, 0.3236, 0.6595], ["B", 0.698, 0.4886, 0.1194], ["O", 0.005, 0.8141, 0.9609], ["O", 0.1205, 0.7188, 0.8165], ["O", 0.2701, 0.2158, 0.1912], ["Tm", 0.3185, 0.6638, 0.5297], ["O", 0.7732, 0.3609, 0.4102], ["B", 0.6662, 0.343, 0.4662], ["O", 0.1106, 0.4402, 0.8597], ["O", 0.127, 0.2673, 0.5595], ["B", 0.4159, 0.6214, 0.1236], ["O", 0.2933, 0.6097, 0.1015], ["O", 0.7541, 0.0717, 0.2096], ["O", 0.9419, 0.2716, 0.9834], ["Tm", 0.7232, 0.2538, 0.2642], ["B", 0.3564, 0.3203, 0.9251], ["O", 0.2362, 0.6112, 0.3646], ["B", 0.7551, 0.5801, 0.7044], ["B", 0.4148, 0.5444, 0.6873], ["O", 0.0389, 0.4404, 0.4845], ["O", 0.4808, 0.0747, 0.2505], ["O", 0.4513, 0.6152, 0.234], ["O", 0.2606, 0.2689, 0.993], ["Tm", 0.3767, 0.9383, 0.036], ["O", 0.7196, 0.1863, 0.0135], ["O", 0.7424, 0.5012, 0.7904], ["B", 0.9044, 0.8267, 0.0268], ["B", 0.9749, 0.988, 0.2888], ["O", 0.6661, 0.6608, 0.6796], ["O", 0.4955, 0.9568, 0.4757], ["O", 0.4971, 0.6369, 0.0398], ["O", 0.2685, 0.0732, 0.6099], ["B", 0.5517, 0.9225, 0.8198], ["B", 0.9485, 0.3187, 0.09], ["O", 0.4388, 0.7696, 0.4274], ["O", 0.9124, 0.2544, 0.1828], ["O", 0.99, 0.4366, 0.0866], ["O", 0.6296, 0.7253, 0.2384], ["O", 0.6262, 0.3474, 0.9366], ["Tm", 0.4893, 0.8821, 0.2778], ["O", 0.6541, 0.3775, 0.5771], ["O", 0.586, 0.2729, 0.4136], ["B", 0.7324, 0.8995, 0.6884], ["O", 0.6291, 0.9902, 0.8672], ["Tm", 0.8803, 0.0913, 0.0627], ["O", 0.4351, 0.9094, 0.8449], ["O", 0.1192, 0.6397, 0.012], ["Tm", 0.5925, 0.0983, 0.5342], ["O", 0.3182, 0.8992, 0.2132], ["O", 0.3939, 0.4971, 0.5821], ["O", 0.9917, 0.841, 0.5375], ["Tm", 0.4028, 0.2515, 0.3298], ["O", 0.8644, 0.7407, 0.1026], ["B", 0.5763, 0.6234, 0.2345], ["O", 0.6383, 0.517, 0.218], ["O", 0.8266, 0.9175, 0.0148], ["B", 0.1667, 0.7083, 0.329], ["O", 0.1054, 0.7112, 0.2361], ["B", 0.6901, 0.2994, 0.0201], ["O", 0.0087, 0.0034, 0.1791], ["O", 0.2777, 0.7818, 0.9794], ["O", 0.9469, 0.6299, 0.8832], ["O", 0.0411, 0.028, 0.374], ["O", 0.4745, 0.1156, 0.0453], ["O", 0.7303, 0.3703, 0.1092], ["O", 0.3622, 0.8391, 0.6007], ["B", 0.2353, 0.4926, 0.3312], ["B", 0.4336, 0.8584, 0.5072], ["B", 0.5044, 0.1429, 0.1545], ["B", 0.7807, 0.0313, 0.313], ["O", 0.4903, 0.4833, 0.7533], ["B", 0.1122, 0.3849, 0.5619], ["O", 0.8244, 0.8426, 0.7273], ["O", 0.3626, 0.6462, 0.718], ["Tm", 0.2829, 0.8093, 0.7762], ["O", 0.7292, 0.5566, 0.0305], ["O", 0.4094, 0.2631, 0.8377], ["O", 0.5805, 0.1768, 0.6961], ["Tm", 0.5659, 0.5249, 0.9073], ["B", 0.0794, 0.4213, 0.7514], ["O", 0.7312, 0.9852, 0.6098], ["O", 0.9649, 0.3867, 0.7327], ["B", 0.6349, 0.7357, 0.7635], ["O", 0.5377, 0.8816, 0.0999], ["O", 0.8568, 0.5837, 0.6362]]}, "run_times": ["r²SCAN and HSE06 on the channel's crystal in our DFT code (8 atoms): 8 s on 16 vCPUs (Intel Xeon).", "melt, quench and vibrations of the glass with PET-MAD, 6 runs (120 atoms): 2,386 to 2,698 s each on 4 vCPUs (AMD EPYC).", "r²SCAN relaxation of the glass in our DFT code, 6 runs (120 atoms): 343 to 476 s each on 16 vCPUs (AMD EPYC, Intel Xeon).", "levels of the glass in our DFT code, once with HSE06 and twice with dielectric-dependent PBE0, 6 runs (120 atoms): 217 to 1,059 s each on 16 vCPUs (AMD EPYC, Intel Xeon).", "melt and quench of the insulator on the channel with PET-MAD, 10 runs (285 atoms): 696 to 2,071 s each on 16 vCPUs (AMD EPYC, Intel Xeon).", "r²SCAN relaxation of the stack in our DFT code, 10 runs (381 atoms): 210 to 502 s each on 16 vCPUs (AMD EPYC, Intel Xeon)."]}